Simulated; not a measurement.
{"material": "ScB₂ on 6H-SiC(0001)", "family": "contacts to silicon carbide", "design": {"semiconductor": "6H-SiC", "face": "(0001)", "contact": "ScB2"}, "name": "ScB₂ on 6H-SiC(0001)", "semiconductor": "6H-SiC", "semiconductor_face": "(0001)", "contact": "ScB2", "contact_structure": "relaxed from COD 1510831", "contact_space_group": "P6/mmm", "spin": "none, so any magnetic order is left out", "terminating_element": null, "segregated_element": null, "method": "Periodic cells of alternating semiconductor and contact, each with two interfaces and its own orientation of the contact, which takes the strain. The learned potential PET-MAD chose each cell's endings and arrangement. Our DFT code then relaxed all but the semiconductor's middle in r²SCAN (PAW, 480 eV). A barrier joins r²SCAN's Fermi level to the bulk's HSE06 band edges through the electrostatic potential in that middle, with spin–orbit coupling in the valence edge. It is the named face's, and the interface energy is the mean of that face's and the opposite one's. The interface energy is against the bulk semiconductor and the strained contact, whose strain energy is the learned potential's, at the chemical potentials given, which are in the middle of any range that is left free, and against the pure element for any added atoms. That with no reservoir has each cell at the potentials that favour it least, of those that the two crystals allow. A relaxation has settled once its forces are under 0.12 eV/Å and the next step promises under 0.03 eV, or once they are under 0.35 eV/Å and two steps have gained under 0.03 eV.", "check_against_measurements": {"summary": "This method failed its comparison with measurements on such contacts. Against 8 published barriers of cleanly laid or reacted contacts on bare 6H-SiC, it was 0.39 eV off (root mean square), and 0.18 eV too high on average. Seven more, on oxygen-covered 3C-SiC, were 0.71 eV too low. Over all 15, the difference between two contacts was 0.51 eV off, which is worse than the 0.41 eV of predicting none, and had the right sign in only 12 of 23 pairs that differ by 0.2 eV or more. Most compounds, and interface energies, are unchecked. The calculated gaps are 0.11 to 0.14 eV under the measured ones in Hara's thesis (Kyoto University). So these values are this method's, and aren't known to be a real contact's.", "properties": {}}, "notes": ["with one cell, the barrier is that of the arrangement found, and another search could give a different one", "on this polar face the barrier is rough, as the potential's slope in the semiconductor's middle is followed in a straight line to the face", "every interface is clean and at 0 K; the search lets the outer 3 to 4 Å of each crystal mix, which for a reactive metal can take up most or all of the contact, as that may be only 11 Å thick", "the search is short and can miss the lowest arrangement, and the barriers have no image lowering or band bending", "the k-mesh is shifted to leave out the zone's centre, so states at a band's very edge aren't sampled; a negative barrier means that the Fermi level lies in the band, and its size is rough", "VASP supplied the band edges' small steps from the k-mesh to the true extrema, and the spin–orbit shift", "the search could add or remove outer atoms, so the element that meets the contact needn't be the one that usually ends this face"], "electron_barrier_eV": 0.97, "hole_barrier_eV": 1.94, "hse06_band_gap_eV": 2.91, "interface_energy_J_per_m2": 0.82, "interface_energy_with_no_reservoir_J_per_m2": 2.16, "values_are": "means over the cells", "cells_without_a_result": 0, "barrier_standard_error_eV": 0.27, "barrier_standard_error_is": "from the 0.27 eV by which such a contact's cells usually scatter", "chemical_potentials_against_the_elements_eV": {"Si": -0.36, "C": -0.36, "Sc": -1.37, "B": -0.69}, "cells": [{"contact_face": "(0001)", "contact_strains_percent": [-2.1, -2.1], "area_angstrom2": 24.6, "formula": "C27B24Sc15Si27", "electron_barrier_eV": 0.97, "hole_barrier_eV": 1.94, "interface_energy_J_per_m2": 0.82, "rough_electron_barrier_at_the_opposite_face_eV": 0.7, "k_mesh": [6, 6, 1], "largest_force_eV_per_angstrom": 0.095, "relaxation_settled": true, "thickest_mixed_layer_angstrom": 0.0, "contact_atoms": 39, "contact_atoms_over_3.6_angstrom_from_the_semiconductors": 30, "structure_from_the_learned_potential": {"lattice_angstrom": [[0.0, 5.329, 0.0], [-4.615, -2.664, 0.0], [-1.532, -2.655, 38.864]], "species": ["B", "B", "B", "B", "B", "B", "Sc", "Sc", "Sc", "C", "C", "C", "Si", "Si", "Si", "C", "C", "C", "Si", "Si", "Si", "C", "C", "C", "Si", "Si", "Si", "C", "C", "C", "Si", "Si", "Si", "C", "C", "C", "Si", "Si", "Si", "C", "C", "C", "Si", "Si", "Si", "C", "C", "C", "Si", "Si", "Si", "C", "C", "C", "Si", "Si", "Si", "C", "C", "C", "Si", "Si", "Si", "Sc", "Sc", "Sc", "B", "B", "B", "B", "B", "B", "Sc", "Sc", "Sc", "B", "B", "B", "B", "B", "B", "Sc", "Sc", "Sc", "B", "B", "B", "B", "B", "B", "Sc", "Sc", "Sc"], "cartesian_positions_angstrom": [[-1.539, 0.882, -13.853], [-4.615, 0.882, -13.853], [-3.077, 3.546, -13.853], [-1.539, 4.435, -13.81], [-3.078, 1.77, -13.81], [-4.616, -0.894, -13.81], [-3.077, -0.003, -12.09], [-0.0, 5.326, -12.09], [-1.539, 2.661, -12.09], [-3.077, -1.777, -10.416], [-4.615, 0.887, -10.416], [-1.539, 0.887, -10.416], [-1.539, 4.44, -9.738], [-3.077, 1.776, -9.738], [-4.615, -0.889, -9.738], [-1.54, 4.44, -7.87], [-4.615, -0.889, -7.87], [-3.078, 1.776, -7.87], [-3.078, -0.0, -7.227], [-4.616, -2.666, -7.227], [-1.539, 2.663, -7.227], [-3.077, -0.001, -5.346], [-0.001, -0.0, -5.346], [-1.539, 2.664, -5.346], [-0.0, 1.776, -4.713], [-1.539, 4.44, -4.713], [-3.077, 1.776, -4.713], [0.0, 1.776, -2.831], [-1.538, 4.441, -2.831], [-3.077, 1.776, -2.831], [-1.538, 0.888, -2.204], [-3.077, -1.776, -2.204], [0.0, 3.553, -2.204], [-1.538, 0.888, -0.317], [-3.077, -1.776, -0.317], [0.0, 3.553, -0.317], [-3.077, 0.0, 0.314], [0.0, 0.0, 0.314], [-1.538, 2.664, 0.314], [-3.077, 0.0, 2.206], [0.0, 0.0, 2.206], [-1.538, 2.664, 2.206], [-1.538, 0.888, 2.831], [-3.077, -1.776, 2.831], [0.0, 3.553, 2.831], [-1.538, 0.89, 4.724], [-3.077, -1.774, 4.724], [0.0, 3.554, 4.724], [0.0, 1.778, 5.347], [-1.539, 4.442, 5.345], [-3.077, 1.778, 5.345], [-4.616, -0.885, 7.246], [-3.076, 1.78, 7.244], [-1.538, 4.445, 7.244], [-4.614, 2.668, 7.865], [-1.539, 2.669, 7.865], [-3.077, 0.004, 7.863], [-4.618, 2.666, 9.773], [-1.541, 2.666, 9.773], [-3.079, 0.001, 9.771], [-3.079, 1.777, 10.385], [-1.54, 4.441, 10.385], [-0.002, 1.777, 10.385], [-1.538, 2.664, 12.551], [-4.615, 2.664, 12.551], [-3.077, -0.0, 12.551], [-4.612, 0.885, 14.328], [-1.536, 0.885, 14.328], [-3.074, 3.549, 14.328], [-1.537, 4.438, 14.343], [-4.614, -0.891, 14.343], [-3.075, 1.773, 14.343], [-4.612, 2.666, 16.117], [-1.536, 2.666, 16.117], [-3.074, 0.001, 16.117], [-4.611, 0.887, 17.894], [-1.534, 0.887, 17.894], [-3.072, 3.552, 17.894], [-3.073, 1.776, 17.895], [-4.612, -0.889, 17.895], [-1.535, 4.44, 17.895], [-4.611, 2.668, 19.681], [-1.535, 2.668, 19.681], [-3.073, 0.003, 19.681], [-4.61, 0.889, 21.461], [-1.533, 0.889, 21.461], [-3.071, 3.554, 21.461], [-3.072, 1.778, 21.464], [-4.611, -0.887, 21.464], [-1.534, 4.442, 21.464], [-4.611, 2.67, 23.245], [-1.534, 2.67, 23.245], [-3.072, 0.005, 23.245]]}, "structure_relaxed_in_r2scan": {"lattice_angstrom": [[0.0, 5.329, 0.0], [-4.615, -2.664, 0.0], [-1.539, -2.663, 38.832]], "species": ["B", "B", "B", "B", "B", "B", "Sc", "Sc", "Sc", "C", "C", "C", "Si", "Si", "Si", "C", "C", "C", "Si", "Si", "Si", "C", "C", "C", "Si", "Si", "Si", "C", "C", "C", "Si", "Si", "Si", "C", "C", "C", "Si", "Si", "Si", "C", "C", "C", "Si", "Si", "Si", "C", "C", "C", "Si", "Si", "Si", "C", "C", "C", "Si", "Si", "Si", "C", "C", "C", "Si", "Si", "Si", "Sc", "Sc", "Sc", "B", "B", "B", "B", "B", "B", "Sc", "Sc", "Sc", "B", "B", "B", "B", "B", "B", "Sc", "Sc", "Sc", "B", "B", "B", "B", "B", "B", "Sc", "Sc", "Sc"], "cartesian_positions_angstrom": [[-1.536, 0.887, -13.834], [-4.612, 0.887, -13.834], [-3.074, 3.551, -13.834], [-1.535, 4.439, -13.801], [-3.074, 1.775, -13.801], [-4.612, -0.89, -13.801], [-3.072, -0.002, -12.085], [0.004, 5.327, -12.085], [-1.534, 2.662, -12.085], [-3.077, -1.776, -10.41], [-4.615, 0.889, -10.41], [-1.538, 0.889, -10.41], [-1.538, 4.441, -9.753], [-3.076, 1.777, -9.753], [-4.614, -0.888, -9.753], [-1.538, 4.441, -7.869], [-4.615, -0.888, -7.869], [-3.076, 1.776, -7.869], [-3.077, -0.0, -7.236], [-4.614, -2.665, -7.236], [-1.538, 2.665, -7.236], [-3.076, -0.0, -5.346], [0.0, 0.0, -5.346], [-1.539, 2.664, -5.346], [0.0, 1.777, -4.716], [-1.538, 4.441, -4.716], [-3.077, 1.776, -4.716], [0.0, 1.776, -2.831], [-1.538, 4.441, -2.831], [-3.077, 1.776, -2.831], [-1.538, 0.888, -2.204], [-3.077, -1.776, -2.204], [0.0, 3.553, -2.204], [-1.538, 0.888, -0.317], [-3.077, -1.776, -0.317], [0.0, 3.553, -0.317], [-3.077, 0.0, 0.314], [0.0, 0.0, 0.314], [-1.538, 2.664, 0.314], [-3.077, 0.0, 2.206], [0.0, 0.0, 2.206], [-1.538, 2.664, 2.206], [-1.538, 0.888, 2.831], [-3.077, -1.776, 2.831], [0.0, 3.553, 2.831], [-1.538, 0.888, 4.719], [-3.077, -1.776, 4.719], [0.0, 3.553, 4.719], [-0.0, 1.777, 5.344], [-1.538, 4.441, 5.345], [-3.076, 1.777, 5.345], [-4.614, -0.888, 7.234], [-3.076, 1.776, 7.235], [-1.539, 4.441, 7.235], [-4.615, 2.664, 7.863], [-1.538, 2.664, 7.863], [-3.077, 0.0, 7.865], [-4.615, 2.665, 9.758], [-1.538, 2.665, 9.758], [-3.076, 0.001, 9.76], [-3.076, 1.777, 10.399], [-1.538, 4.441, 10.399], [0.0, 1.777, 10.399], [-1.537, 2.664, 12.625], [-4.614, 2.664, 12.625], [-3.075, 0.0, 12.625], [-4.613, 0.888, 14.358], [-1.536, 0.888, 14.358], [-3.074, 3.552, 14.358], [-1.536, 4.441, 14.373], [-4.613, -0.888, 14.373], [-3.075, 1.776, 14.373], [-4.612, 2.664, 16.146], [-1.536, 2.664, 16.146], [-3.074, -0.0, 16.146], [-4.612, 0.888, 17.918], [-1.535, 0.888, 17.918], [-3.074, 3.552, 17.918], [-3.074, 1.776, 17.918], [-4.612, -0.888, 17.918], [-1.536, 4.441, 17.918], [-4.612, 2.664, 19.689], [-1.536, 2.664, 19.689], [-3.074, 0.0, 19.689], [-4.612, 0.888, 21.464], [-1.535, 0.888, 21.464], [-3.073, 3.552, 21.464], [-3.075, 1.777, 21.464], [-4.613, -0.888, 21.464], [-1.536, 4.441, 21.464], [-4.612, 2.665, 23.233], [-1.536, 2.665, 23.233], [-3.074, 0.0, 23.233]]}}], "notes_on_the_results": {"notes": ["the search could add or remove atoms at the chemical potentials given, as if from a reservoir, and the interface energy includes what that gained; had the two crystals been their only source, with pure elements left over, the same cells would give 2.16 J/m², or less if those elements reacted in turn"]}, "run_times": ["structure search with the learned potential PET-MAD, 3 runs (93 to 228 atoms): 462 to 1,497 s each on 16 vCPUs (AMD EPYC).", "r²SCAN relaxation in our DFT code (93 atoms): 205 s on 16 vCPUs (Intel Xeon).", "r²SCAN single point in our DFT code (93 atoms): 216 s on 16 vCPUs (Intel Xeon)."]}